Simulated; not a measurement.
{"formula": "BaPtTeO6", "space_group": "P312", "property": "large polarons", "method": {"name": "r²SCAN, by Fröhlich's model and Feynman's solution of it, from the band masses, the Born charges and the vibrations at Γ", "program": "dft", "known_error": "In our tests on six simple semiconductors and halides, the electrons' coupling lay within 20% of the value that follows from measurements in five (listed by Devreese, arXiv:cond-mat/0004497) and was half of it in CuCl (whose measured phonon we took from memory), and holes, edges of d or f bands and compounds of Pb, Bi or Po weren't tested."}, "notes": ["Spin–orbit coupling is left out. Where an edge is made of the levels of Pt or Te, other than s levels, it can change that carrier's mass severalfold, and the other values change with the mass.", "Masses are in electron masses, at the polar phonons' energy from each band edge, and α is the Fröhlich coupling. The model leaves out short-range forces, which can trap a carrier whatever its α.", "Here k is in the reciprocal vectors of the cell that is given.", "The remaining notes are on the crystal's structure and ground state.", "In our tests on compounds of Rh, Ir, Pd, Pt or Au with oxygen or a halogen, the gap in r²SCAN was typically 30 to 50% narrower than HSE06's, which may itself be too wide.", "With spin–orbit coupling a gap in r²SCAN is usually too narrow, so it needn't be nearer the real one than the gap without."], "values": {"electron_frohlich_coupling": 3.75, "electron_polaron_binding_meV": 158, "electron_polaron_mass_m_e": 4.4, "hole_frohlich_coupling": 6.41, "hole_polaron_binding_meV": null, "hole_polaron_mass_m_e": null, "mean_longitudinal_polar_phonon_meV": 41}, "structure": {"cell": {"a": 5.255, "c": 5.831}, "sites": [["Ba", "1a", 0, 0, 0], ["Pt", "1d", "1/3", "2/3", 0.5], ["Te", "1f", "2/3", "1/3", 0.5], ["O", "6l", 0.3773, 0.01, 0.6865]], "relaxed_in": "r²SCAN", "starting_structure": "a calculated one, made by putting other elements into a structure from the Materials Project or the Crystallography Open Database and relaxing it with the learned potential PET-OMat"}, "ground_state": {"method": "r²SCAN", "program": "dft", "energy_above_hull_meV_per_atom": 0, "magnetic_order": "none"}, "notes_on_the_results": {"notes": ["ε∞ is 4.02 and ε₀ is 9.29, and 1/ε∞ − 1/ε₀, as a mean over directions, is 0.143. The longitudinal polar modes that screen most lie between 13 and 83 meV. One mean stands for them only roughly.", "Electrons, at a point near k = (0.33, 0.33, 0.05): the conductivity mass is 1.7, and α uses ⟨√m⟩² = 1.7. Summed over the polar modes, α is 3.75, and with a mean phonon of 40 meV the length √(ħ/2mω) is 7.5 Å. The polaron is bound by 158 meV, and its mass is 4.4. By direction and band, the masses run from about 1.1 to 5.1 or more, so one mass stands for them only roughly. The band is no ellipsoid, and by a rough estimate its warping could change the polaron's mass by a tenth to a fifth.", "Holes, at M: the conductivity mass is 6.2, and α uses ⟨√m⟩² = 5.5. Summed over the polar modes, α is 6.41, and with a mean phonon of 41 meV the length √(ħ/2mω) is 4.1 Å. The polaron is bound by 300 meV, and its mass is 85. With the band's anisotropy, the coupling adds to the polaron's mass, to first order, as α = 7.75 would in a round band. By direction and band, the masses run from about 3.1 to 17 or more, so one mass stands for them only roughly. The polaron's binding and mass count as no value, since so strongly coupled a carrier may well trap itself and hop, which a large polaron's model doesn't describe.", "Each band within 0.12 eV of an edge is calculated out to 0.4 Å⁻¹ from it, and interpolated smoothly between the calculated directions. The conductivity mass is from the carriers' mean squared speed in those bands, by Boltzmann's weights. Their kT is set to two fifths of the phonons' energy, so that a parabolic band's current would be carried at that energy.", "For the coupling and the range of masses, a band is taken as a parabola in each direction, which understates α and the polaron's mass where it flattens further out. Where it doesn't reach the phonons' energy, the parabola is fitted where it comes nearest to that, and is rough. In the coupling, a split-off band counts by its Boltzmann factor at 300 K, or is left out if it's over 0.04 eV away and flat in some direction. A polaron's mass is the conductivity mass times the factor that Feynman's whole solution gives for the ellipsoid that best fits its band."]}, "run_times": {"this_property": ["r²SCAN DFPT Γ-point phonons, permittivity and Born charges with their ground state (9 atoms, 5×5×5 k-mesh, further k-points of its own for the field's response): 23 s on 16 vCPUs (AMD EPYC).", "r²SCAN single point with band energies, 3 runs (9 atoms, 81 k-points): from 7 s (bands at 1 k-point) to 20 s (bands at 98 k-points) on 4 vCPUs (AMD EPYC), summing to 44 s.", "Together these used 9.1 vCPU-minutes."]}}